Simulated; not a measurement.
{"formula": "Sr2RhBiN", "space_group": "P4/mmm", "property": "orbital make-up of the electronic states", "method": {"name": "r²SCAN+rVV10, with Löwdin's projections of the states", "program": "our DFT code", "known_error": "In our tests on 61 crystals, our DFT code and VASP agreed within 0.05 eV on a centre and 1 point on a share nine times in ten, but another choice of orbitals often changes a share by 10 to 60% of itself, and typically moves a centre by 0.1 eV, or by 0.3 for an early metal's d and 0.7 for a metal's p."}, "notes": ["Our DFT code projects the states on free atoms' orbitals, made orthogonal by Löwdin's method, and our own script averages over energy, so counts and shares are approximate.", "A shell's centre is the mean energy of the middle 80% of its filled states, over all its element's atoms, and its marks are the means around their 10% and 90% points. Its count includes its share of the bonds, so a formally empty shell has one too.", "What a shell has below the lowest energy that is counted, as in the 2s bands of N, O and F, is left out, so its count can be short.", "Energies are from the Fermi level, and states are counted down to −12 eV, or −17 for Bi 6s. A shell may have gaps between its marks, so its centre is a mean and needn't be a level. Weight in a distant band can pull a mark far out, and the centre too.", "Densities of states are of both spins, and are converged to about 5%, except beside narrow peaks and in dips. Those at the Fermi level are averaged over about 0.1 eV, so beside a steep edge they take in its tail.", "The rest of the states lies in shells that aren't named, such as most elements' outer s, or in no orbital, as between the atoms. Most metals' empty p shells aren't projected on, so their neighbours' counts and shares take in part of that weight.", "The empty d shell of Sr is projected on for the shares, and not for the counts.", "The d shell of Sr is wide enough to take in part of the neighbours' states, so its weight at the Fermi level can be too high.", "These states are calculated without spin–orbit coupling, which would split Bi 6p."], "caution": "The crystal's structure or ground state is in some doubt; see the notes after the results.", "values": {"filled_shells": {"Rh 4d": {"electrons_per_atom": 8.0, "centre_eV": -2.42, "lower_mark_eV": -5.3, "upper_mark_eV": -0.9}, "Bi 6s": {"electrons_per_atom": 1.8, "centre_eV": -10.48, "lower_mark_eV": -10.9, "upper_mark_eV": -9.1}, "Bi 6p": {"electrons_per_atom": 4.4, "centre_eV": -1.89, "lower_mark_eV": -3.1, "upper_mark_eV": -0.5}, "N 2p": {"electrons_per_atom": 4.2, "centre_eV": -4.13, "lower_mark_eV": -6.3, "upper_mark_eV": -1.4}}, "states_at_the_fermi_level_per_eV_per_atom": 0.51, "mean_states_per_eV_per_atom_in_ranges_from_the_fermi_level": {"−1.5 to 0 eV": 0.59, "−0.3 to 0 eV": 0.43, "0 to 0.3 eV": 0.34, "0 to 1.5 eV": 0.33}, "shares_at_the_fermi_level_percent": {"Bi 6p": 40, "Rh 4d": 23, "Sr 4d": 17, "N 2p": 9, "Bi 6s": 1, "the rest": 9}, "states_at_the_fermi_level_per_eV_per_atom_of_its_element": {"Sr 4d": 0.22, "Rh 4d": 0.59, "Bi 6s": 0.037, "Bi 6p": 1.01, "N 2p": 0.24}}, "structure": {"cell": {"a": 5.687, "c": 3.75}, "sites": [["Sr", "2e", 0, 0.5, 0.5], ["Rh", "1a", 0, 0, 0], ["Bi", "1c", 0.5, 0.5, 0], ["N", "1b", 0, 0, 0.5]], "relaxed_in": "r²SCAN+rVV10", "starting_structure": "a calculated one from the Alexandria database"}, "ground_state": {"method": "r²SCAN+rVV10", "program": "our DFT code", "energy_above_hull_meV_per_atom": 69, "magnetic_order": "antiferromagnetic", "kind_of_order_is_decided_in_this_method": false}, "notes_on_the_results": {"notes": ["Within 1.5 eV of the Fermi level the density of states, per eV and atom and averaged over about 0.1 eV, is highest (0.80) at −0.65 eV. Within 1.5 eV of the Fermi level it is lowest (0.28) at +0.75 eV.", "The remaining notes are on the crystal's structure and ground state.", "The magnetic order is undecided, since the lowest states are too close to rank with confidence. Only some starts reach its moments, and DFT often gives such a metal moments that the real one lacks, so this one's may not be real."]}, "run_times": {"this_property": ["Our DFT code, r²SCAN+rVV10 single point with density of states, 2 runs (10 atoms, 6×6×6 k-mesh, 1,452-point k-mesh for the density of states, spin-polarised): 40 s to 1.7 min each on 16 vCPUs.", "Of these, the runs added for the analysis of the shells (methods run: r²SCAN+rVV10) used 27 vCPU-minutes.", "Of these, the runs added for the analysis of the Fermi level (methods run: r²SCAN+rVV10) used 11 vCPU-minutes.", "A calculation may also rest on runs that weren't added for it."]}}